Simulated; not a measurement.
{"formula": "CsK2CeBr8", "space_group": "P2/m", "property": "optical response and colour of a metal", "method": {"name": "r²SCAN+rVV10", "program": "dft", "known_error": "In our tests on 21 metals, its reflectance near 633 nm missed the measured one by 4 percentage points in the median, but by 19 to 28 in copper, TiN and AuAl₂, and in an earlier test by 38 in VN."}, "notes": ["The spectrum is that of independent particles, without local fields or spin–orbit coupling. The free electrons' damping isn't calculated, but taken as 0.1 eV. The transitions between bands are smeared by 0.1 eV, and their lifetimes, which would smooth peaks and dips, are left out.", "A reflectance is a flat surface's at normal incidence, and the colour is that of its mirror reflection in daylight. They and ε are means over polarisations. The film is free-standing and has that mean ε, and the sunlight is AM1.5G. The sphere is far smaller than the wavelength, and a value for a range is a mean over photon energy. The dip is the lowest clear local minimum from 390 to 750 nm, and its place is only rough.", "The lowest plasmon is taken as the first energy at which ε₁ rises through zero with an ε₂ under 2, or under 5 if that zero is sharp. The strongest peak of energy loss can lie far higher.", "The remaining notes are on the crystal's structure and ground state.", "r²SCAN leaves the 4f electron of trivalent Ce at the Fermi level, which can make an insulator a metal. A partly filled 4f shell has several states in r²SCAN, and a calculation can end in one that is up to 0.1 eV per atom above the lowest."], "caution": "The crystal's structure or ground state is in some doubt; see the notes after the results.", "structure": {"cell": {"a": 5.916, "b": 7.537, "c": 9.622, "beta": 107.67}, "sites": [["Cs", "1a", 0, 0, 0], ["K", "2n", 0.3428, 0.5, 0.6852], ["Ce", "1g", 0.5, 0, 0.5], ["Br", "2m", 0.3819, 0, 0.76], ["Br", "2n", 0.2464, 0.5, 0.9998], ["Br", "4o", 0.1815, 0.2648, 0.3672]], "relaxed_in": "r²SCAN+rVV10", "starting_structure": "a calculated one from the Alexandria database"}, "values": {"unscreened_plasma_energy_of_free_electrons_eV": 2.06, "least_unscreened_plasma_energy_over_polarisations_eV": 0.0, "polarisation_of_plasmon_and_onset": "in the direction in which the crystal conducts best", "lowest_plasmon_eV": 1.63, "interband_onset_eV": 1.74, "width_of_clear_window_above_plasmon_eV": 0.1, "reflectance_percent": {"450 nm": 7, "550 nm": 12, "633 nm": 17, "650 nm": 16}, "permittivity_at_633_nm": {"ε1": 3.0, "ε2": 2.0}, "dip_in_reflectance": {"wavelength_nm": 470, "reflectance_percent": 7}, "interband_ε2": {"0.5 eV": 0.14, "0.75 eV": 0.05, "1 eV": 0.02, "1.25 eV": 0.01, "1.5 eV": 0.04, "2 eV": 1.9, "3 eV": 0.83, "5 eV": 1.3}, "colour_CIELAB": {"L*": 43, "a*": 8, "b*": 17, "C*": 19}, "sunlight_absorbed_by_an_opaque_piece_percent": 77, "daylight_through_a_10_nm_film_percent": 85, "width_of_hyperbolic_range_eV": 1.28, "absorption_of_a_small_sphere_in_water_um2_per_um3": {"400 to 700 nm": 8.4, "700 to 1350 nm": 13}, "mean_interband_ε2_from_800_to_2500_nm": 0.04}, "ground_state": {"method": "r²SCAN+rVV10", "program": "dft", "energy_above_hull_meV_per_atom": 29, "magnetic_order": "none"}, "notes_on_the_results": {"notes": ["The free electrons' plasma energy is 2.06 eV (3.6 along a, 0.0 along b and 0.0 perpendicular to the ab plane). The plasmon is given for light polarised in the direction in which the crystal conducts best. With the transitions between bands, the lowest plasmon lies at 1.63 eV, where that polarisation's ε₁ rises through zero and ε₂, with the free electrons' part, is 0.59.", "Up to 8 eV, the mean ε₂ of the transitions between bands has local peaks of 1.9 at 2.0 eV, 1.6 at 3.8 eV and 2.1 at 5.5 eV. For light polarised in the direction in which the crystal conducts best, the ε₂ of the transitions between bands first reaches 1 at 1.74 eV. It stays under 1 from the plasmon up to 1.74 eV, which is a clear window of 0.10 eV.", "At 633 nm, depending on the polarisation, the reflectance runs from 14 to 21%, a contrast of 7 points.", "Between 0.5 and 5 eV, a small sphere of it in water absorbs with its most prominent peak at 1.31 eV, where its cross-section for each volume is 80 μm² per μm³ and ε is −3.5 + 0.58i for the polarisation that absorbs most. The sphere's plasmon needs ε₁ near −3.5 and a small ε₂.", "From 0.3 eV, the lowest energy that is looked at, to 1.58 eV the crystal is hyperbolic: ε₁ is negative for one polarisation and positive for another, and in both larger in size than ε₂. The loss matters least at 1.04 eV, where ε is −8.0 + 1.2i along a and 4.2 + 0.01i along b. Its upper end is set by the negative ε₁, and just beyond it ε is −0.45 + 0.46i along a.", "Correlation, which makes the electrons of a narrow f band heavier, is left out, so the real plasma energies are probably lower. Its free electrons move almost only along one direction. Such a metal often opens a gap by a Peierls distortion, which needs a larger cell or less symmetry than the relaxation allows. r²SCAN+rVV10 misplaces the f levels of Ce, so the transitions from or to them are unreliable.", "The remaining notes are on the crystal's structure and ground state.", "The crystal's relaxation began in space group P-1 with 12 atoms in the primitive cell, and ended within 0.03 Å of the higher symmetry of space group P2/m.", "In our runs, under 1% of the halogen-rich crystals that began from a measured structure were metals without moments. So the real crystal may distort, split its valences or take moments, and have a gap, though HSE06 seldom opened one in such a metal's own structure."]}, "run_times": {"this_property": ["r²SCAN+rVV10 single point with independent-particle optics (12 atoms, 144 k-points, 72-point k-mesh for the optics, 169 bands, k·p interpolation between the k-points): 3.9 min on 16 vCPUs (Intel Xeon)."]}}